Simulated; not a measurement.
{"formula": "FeSiP3O11", "space_group": "R-3c", "property": "lattice thermal conductivity", "of": {"temperature_K": 300}, "method": {"name": "the phonons' Boltzmann equation with three-phonon, four-phonon and isotope scattering but none by spins, and wave-like tunnelling between branches, on forces from r²SCAN+U", "program": "The DFT code, phono3py 4.13 and FourPhonon 1.3, with our own scripts for the force constants", "known_error": "In our test of r²SCAN near 300 K on 44 crystals that are bonded in three dimensions, it lay typically 13% above single crystals' measured values and 50% above polycrystals', and one in ten was off by a factor of 2. None of those was a metal or a magnet, or held hydrogen."}, "notes": ["The conductivity is a mean over directions, for the perfect lattice as it is at 0 K, whether or not that survives to this temperature.", "The force constants were fitted to the forces in 24 randomly displaced supercells, with Born charges found by perturbation theory with PBEsol+U, on the crystal as relaxed in that, with a U of 3.5 eV on Fe.", "The forces are those of the antiferromagnetic state that was calculated, at 0 K. Heat that the spins carry is left out, and so is their scattering of phonons. That scattering would lower the lattice's part, above all where the spins are disordered. In our test at 300 K, MnF₂, MnO and MnTe, and NiO and Fe₂O₃ with a U, came out at 0.7 to 1.4 times their measured conductivities, but Cr₂O₃ at 3.4 times.", "The strongest bonds set the cubic forces' share, which says little of a loosely held atom.", "The carriers' medians are weighted by the heat that each mode carries, and that of the free path needn't be the product of the other two. These medians follow whichever modes still carry the heat, so more scattering can raise them.", "Branches are counted from the lowest at each wavevector.", "The phonons' mesh has 75 wavevectors, and a listed mode's share of the heat is that of all its equivalent wavevectors together. The modes nearest Γ also stand for the longer waves that the mesh misses, so their shares, and those of the lowest frequencies, depend on the mesh. The four-phonon rates are sampled at random, so the lifetime and share of a mode that is scattered mostly that way can be far off.", "Tunnelling between branches is in the conductivity, and is left out of the shares of the heat and of the medians.", "An element's sites are numbered in the order in which the structure lists them.", "The heat capacity and the diffusivity too are the vibrations' alone.", "Wavevectors q are in the reciprocal axes of the conventional cell.", "The remaining notes are on the crystal's structure and ground state.", "In our tests on oxides, the gap in r²SCAN with a U missed measured ones by 0.5 eV on average, and was about as often too wide as too narrow.", "r²SCAN+U can choose the wrong magnetic order, or give one to a crystal that really has none."], "caution": "Some of these results are doubtful; see the notes after them.", "structure": {"cell": {"a": 8.326, "c": 39.23}, "sites": [["Fe", "12c", 0, 0, 0.158], ["Si", "12c", 0, 0, 0.0402], ["P", "36f", 0.0005, 0.2945, 0.2133], ["O", "6b", 0, 0, 0], ["O", "18e", 0.2101, 0, 0.25], ["O", "36f", 0.0434, 0.2016, 0.5534], ["O", "36f", 0.0771, 0.2199, 0.8719], ["O", "36f", 0.0898, 0.2256, 0.1887]], "relaxed_in": "r²SCAN+U (U = 2.5 eV on Fe)", "starting_structure": "a measured one from the Crystallography Open Database"}, "values": {"conductivity_W_per_m_K": 4.0, "conductivity_by_axis_W_per_m_K": null, "isotopically_pure_conductivity_W_per_m_K": 4.0, "conductivity_in_100_nm_grains_W_per_m_K": 2.9, "frequency_below_which_heat_is_carried_in_100_nm_grains_cm-1": {"50%": 68, "90%": 236}, "percent_of_heat_by_the_lowest_three_branches_in_100_nm_grains": 44, "lattice_thermal_diffusivity_mm2_per_s": 1.9, "isochoric_heat_capacity_MJ_per_m3_K": 2.07, "heat_carriers": {"median_free_path_nm": 34, "median_speed_km_per_s": 3.4, "median_lifetime_ps": 10.0, "percent_of_heat_capacity_that_carries_half_the_heat": 0.47}, "frequency_below_which_heat_is_carried_cm-1": {"50%": 63, "90%": 187}, "percent_of_heat_by_frequency_cm-1": {"0 to 50": 32, "50 to 100": 43, "100 to 150": 10, "150 to 200": 6, "200 to 250": 2, "250 to 300": 2, "over 300": 5}, "percent_of_heat_by_branch": {"1": 18, "2": 26, "3": 10, "4": 4, "5": 12, "6": 1, "7 to 192": 28}, "modes_that_carry_the_most_heat": [{"branch": 2, "at": "q = (1/5, 0, 0)", "equivalent_wavevectors": 6, "frequency_cm-1": 36, "speed_km_per_s": 3.9, "lifetime_ps": 36, "percent_of_heat": 12.7}, {"branch": 5, "at": "q = (0, 0, 1)", "equivalent_wavevectors": 2, "frequency_cm-1": 64, "speed_km_per_s": 6.8, "lifetime_ps": 21, "percent_of_heat": 8.2}, {"branch": 3, "at": "q = (1/5, 0, 0)", "equivalent_wavevectors": 6, "frequency_cm-1": 52, "speed_km_per_s": 5.0, "lifetime_ps": 13, "percent_of_heat": 7.3}, {"branch": 1, "at": "q = (0, 1/5, 1)", "equivalent_wavevectors": 6, "frequency_cm-1": 44, "speed_km_per_s": 3.6, "lifetime_ps": 21, "percent_of_heat": 5.5}, {"branch": 2, "at": "q = (0, 1/5, 1)", "equivalent_wavevectors": 6, "frequency_cm-1": 52, "speed_km_per_s": 3.8, "lifetime_ps": 19, "percent_of_heat": 5.5}, {"branch": 1, "at": "q = (1/5, 0, 0)", "equivalent_wavevectors": 6, "frequency_cm-1": 29, "speed_km_per_s": 3.3, "lifetime_ps": 20, "percent_of_heat": 5.0}, {"branch": 1, "at": "q = (1/5, 0, 1)", "equivalent_wavevectors": 6, "frequency_cm-1": 45, "speed_km_per_s": 3.7, "lifetime_ps": 15, "percent_of_heat": 4.3}, {"branch": 2, "at": "q = (1/5, 1/5, 1)", "equivalent_wavevectors": 12, "frequency_cm-1": 66, "speed_km_per_s": 2.8, "lifetime_ps": 9.5, "percent_of_heat": 2.5}], "heat_capacity_weighted_anharmonic_linewidth_percent_of_frequency": 1.6, "cubic_forces_at_classical_thermal_displacements_percent_of_harmonic": 13, "four_phonon_percent_of_heat_carrying_phonons_scattering": 21, "tunnelling_percent_of_conductivity": 17}, "ground_state": {"method": "r²SCAN+U", "program": "dft", "energy_above_hull_meV_per_atom": 0, "magnetic_order": "antiferromagnetic"}, "notes_on_the_results": {"notes": ["The values by direction aren't settled, since the mesh of phonons is too coarse for them.", "The conductivity would be 28% higher without four-phonon scattering, and 1% higher in the relaxation-time approximation.", "Our own correction for the longest sound waves, which phono3py's mesh samples poorly, gives 18% of the conductivity.", "The grains' walls are taken to scatter every phonon. The conductivity in grains includes 0.68 W/(m K) of tunnelling, which was calculated again with the walls' scattering added to the modes' widths.", "Tunnelling isn't calculated again for the mean values without four-phonon scattering and with one isotope of each element, but is held at 0.68 W/(m K).", "By the fitted force constants, the lowest optical mode at Γ is 56 cm⁻¹, moving the atoms mostly perpendicular to c, with 59% of its kinetic energy on O (18% on O5 and 18% on O4), 20% on Fe and 19% on P; and the lowest mode of the waves that double the cell, at q = (0, 0, 3/2), is 38 cm⁻¹, moving the atoms mostly perpendicular to c, with 53% of its kinetic energy on O (19% on O5 and 15% on O4), 24% on P and 17% on Fe. Under 40 cm⁻¹ the fit can be off by tens of cm⁻¹, and can hide a weak instability. A mode can be low because its atoms are heavy, so these shares needn't show which atom is held most loosely.", "A separate calculation of its harmonic spectrum, by frozen waves, found no imaginary mode at its own wavevectors."]}, "run_times": {"this_property": ["Drawing of randomly displaced supercells: 6 s on 4 vCPUs (Intel Xeon).", "r²SCAN+U single point, 28 runs (spin-polarised): from 30 s (192 atoms, 2 k-points) to 3.0 min (320 atoms, 4 k-points) on 16 vCPUs, summing to 32 min.", "PBEsol+U single point, 2 runs (64 atoms, spin-polarised): 26 s (16 k-points) and 37 s (49 k-points) on 16 vCPUs (AMD EPYC).", "PBEsol+U relaxation (64 atoms, 16 k-points, spin-polarised, 6 steps): 27 s on 16 vCPUs (AMD EPYC).", "PBEsol+U single point with band energies, 2 runs (64 atoms, 49 k-points, spin-polarised): 46 s (bands at 8 k-points) and 76 s (bands at 27 k-points) on 16 vCPUs (AMD EPYC).", "PBEsol+U DFPT permittivity and Born charges with their ground state (64 atoms, 25 k-points, further k-points of its own for the field's response, spin-polarised): 2.4 min on 16 vCPUs (AMD EPYC).", "phono3py and FourPhonon, phonon Boltzmann transport with three-phonon scattering and randomly sampled four-phonon processes, after a fit of force constants to given forces (64 atoms, 75 three-phonon q-points): 10 min on 16 vCPUs (AMD EPYC).", "Together these used 13 vCPU-hours."]}}